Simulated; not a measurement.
{"material": "amorphous SiO₂/largely crystalline HfO₂ with an oxide layer of 50% La and 50% Zr", "family": "dipole layers between amorphous silica and largely crystalline hafnia", "design": {"dopant": "Zr", "codopant": "La", "share": 50}, "added_cations_1e14_per_cm2": {"La": 3.63, "Zr": 3.63}, "method": "Learned potentials made this structure. NEP89 quenched the two films, and PET-MAD relaxed them, and then, with every mass set to 25 u, melted the middle of the stack at 5000 K, held it at 3200 K for 4.5 ps, cooled it to 1400 K in 9 ps and then to 100 K, and relaxed it. r²SCAN at 500 eV (PAW, Γ point, dipole correction) then relaxed it for up to 12 steps, towards 0.12 eV/Å. Atoms tagged 0 stayed where the potentials put them, and those tagged 2 moved as one body. The undoped stacks' and crystalline oxides' values were calculated beforehand in the DFT code, with the same PAW files. A threshold shift is the vacuum step of a blank, which is the same stack with a layer of HfO₂, less this stack's.", "check_against_measurements": "This method missed its check: for six elements, differences between mean shifts were 0.32 V off, where 0.25 was allowed and predicting no change gives 0.44. That supports a large change's direction, and not its size. The other quantities are unchecked. No measured shift was compared for Zr.", "limits": "There is no silicon channel, gate metal or fixed charge, and the layer was put at the interface by hand. The potentials have no explicit long-range electrostatics. PET-MAD's energies favour large dipoles more than r²SCAN's do, so it probably exaggerates differences between layers. The slab's free faces can set its gap. The melt's height is fixed by an assumed volume for each oxide, which the added thickness mostly repeats.", "note": "This is one small glass. Its step scatters from glass to glass by 0.6 to 1.2 V, depending on the layer, so only the mean of many is a prediction. A state's shares are as the DFT code divides it among the atoms, and another division would give other shares.", "zero_of_the_shifts": "The blank only adds HfO₂ to HfO₂, which should shift nothing, yet its vacuum step lies 0.26 ± 0.05 V from that of the stack with no layer, for an unknown cause. So the zero of these shifts is unsure by about that much, and those from the blank were mostly more negative than the measured ones.", "threshold_shift_of_all_cells_V": {"mean": -0.437, "standard_error": 0.067, "cells": 128, "mean_from_the_stack_with_no_layer": -0.173}, "r2SCAN": {"vacuum_step_hafnia_less_silica_eV": -1.272, "slab_gap_eV": 4.132, "highest_filled_state_shares": {"O": 0.94, "Si": 0.03, "Hf": 0.01, "La": 0.02, "Zr": 0.01}, "lowest_empty_state_shares": {"O": 0.4, "Si": 0.0, "Hf": 0.59, "La": 0.01, "Zr": 0.0}, "threshold_shift_V": -0.589, "largest_force_left_eV_per_angstrom": 0.099, "dopants": {"La": {"effective_coordination_number": 6.1, "oxygen_bond_angstrom": 2.483, "share_of_its_oxygens_on_Si": 0.36, "share_of_its_oxygens_on_Hf": 0.73}, "Zr": {"effective_coordination_number": 4.86, "oxygen_bond_angstrom": 2.057, "share_of_its_oxygens_on_Si": 0.47, "share_of_its_oxygens_on_Hf": 0.47}}, "Si_O_Si_bridges": 39, "oxygens_on_one_Si": 18, "O_O_bonds": 0}, "structure_from_the_learned_potentials": {"cell_angstrom": [10.5, 10.5, 29.0], "elements": "O O O O Si O Si O O O O O Si O O Si Si Si O Si Si O O O Si O Si O O Si O O O Si O O O O O Si Si O O Si O O O O O Si Si O O O O O O Si Si O Si O O O Si Si O O Si O O Si O Hf Hf O O O O O O O O O O O O Hf O O Hf Hf O O O Hf Hf O O Hf O Hf Hf O Hf Hf Hf Hf O O Hf O Hf O O O O O O O O O O Hf O O O O Hf Hf Hf Hf O O O O Hf O Hf O O Hf O O La La O O O O O Zr Zr O La Zr O O O Zr O O O O La O", "tags": "0100111100100001010001101111000100100000111011001000101111110001101011012121122222111221122212221112111211211122221211112111212221121222222121111111111111111111111111", "positions_angstrom": [[7.958, 3.794, 7.582], [5.998, 8.347, 9.974], [5.118, 6.359, 5.282], [9.864, 5.05, 6.031], [2.9, 9.684, 9.472], [0.733, 2.805, 9.652], [3.086, 4.468, 11.056], [4.801, 3.748, 14.964], [9.252, 0.925, 7.734], [0.346, 1.408, 5.6], [6.201, 5.65, 11.397], [6.62, 9.999, 7.596], [1.799, 3.466, 8.544], [5.679, 4.941, 7.371], [5.818, 0.955, 5.423], [1.435, 7.967, 17.171], [1.825, 1.175, 6.278], [7.042, 1.288, 11.417], [1.164, 7.209, 6.489], [4.845, 2.131, 5.974], [5.746, 4.946, 5.738], [6.223, 3.7, 9.601], [4.529, 0.615, 14.296], [1.703, 10.051, 6.284], [0.965, 1.3, 10.221], [3.171, 6.074, 11.182], [6.763, 7.178, 10.851], [7.084, 7.809, 12.272], [5.318, 7.782, 7.612], [0.31, 5.913, 7.063], [3.46, 8.271, 5.937], [1.535, 1.333, 11.764], [8.858, 8.914, 8.762], [5.643, 9.071, 8.545], [2.948, 9.116, 10.992], [2.117, 8.838, 8.362], [7.311, 4.863, 5.273], [4.976, 3.59, 5.222], [1.847, 2.175, 7.566], [2.095, 8.552, 6.764], [9.247, 7.431, 9.349], [5.037, 10.203, 16.753], [7.678, 0.749, 9.979], [9.296, 1.217, 6.104], [6.954, 2.942, 11.809], [3.017, 3.962, 9.487], [4.357, 10.012, 8.863], [9.771, 6.56, 8.088], [7.903, 6.672, 9.826], [6.4, 3.652, 8.055], [5.002, 7.804, 6.012], [8.697, 2.614, 5.528], [10.168, 7.505, 10.695], [8.28, 0.032, 5.554], [10.199, 0.324, 10.079], [1.03, 7.452, 12.975], [9.424, 8.701, 13.069], [8.921, 0.069, 9.096], [3.733, 4.977, 15.304], [9.178, 6.071, 12.854], [6.719, 10.214, 5.959], [3.318, 1.574, 5.7], [5.481, 2.404, 7.484], [4.461, 5.7, 16.566], [1.243, 2.65, 12.735], [8.514, 4.124, 6.086], [2.246, 0.644, 9.513], [6.064, 8.851, 5.334], [5.967, 4.047, 11.12], [7.941, 0.818, 12.665], [1.253, 4.799, 7.795], [9.995, 7.33, 12.338], [6.595, 2.471, 21.954], [7.802, 8.922, 20.001], [8.06, 2.468, 23.347], [0.573, 0.664, 20.164], [3.297, 1.553, 16.578], [1.342, 5.971, 21.958], [1.342, 9.475, 21.954], [1.345, 2.474, 21.964], [9.318, 9.484, 21.757], [4.106, 7.725, 23.713], [5.393, 2.365, 17.903], [8.292, 2.205, 18.148], [6.161, 7.924, 19.945], [6.912, 4.216, 23.776], [4.069, 9.485, 21.758], [6.973, 2.716, 19.606], [0.827, 2.228, 17.926], [4.104, 4.223, 23.724], [5.482, 7.719, 22.248], [8.064, 5.968, 23.346], [9.936, 2.492, 15.826], [1.667, 7.724, 23.766], [9.32, 2.472, 21.765], [5.476, 0.721, 22.246], [8.751, 2.05, 14.186], [9.092, 7.509, 19.646], [7.106, 1.429, 15.38], [0.226, 0.724, 22.249], [3.021, 1.091, 19.566], [3.168, 10.196, 15.644], [4.669, 0.538, 18.622], [6.917, 7.719, 23.772], [2.362, 5.974, 19.732], [1.53, 2.513, 16.005], [8.065, 9.472, 23.343], [1.588, 2.513, 19.653], [6.044, 0.805, 20.072], [3.797, 9.234, 18.924], [2.814, 5.971, 23.343], [6.592, 9.47, 21.958], [2.813, 2.472, 23.352], [9.352, 4.223, 23.72], [1.232, 0.255, 15.813], [1.66, 0.721, 23.776], [6.753, 7.626, 15.332], [2.893, 8.336, 16.461], [4.624, 8.676, 12.96], [9.296, 0.052, 14.876], [9.351, 0.72, 23.722], [1.6, 7.728, 20.375], [8.148, 4.23, 20.057], [4.77, 4.482, 18.285], [6.909, 0.721, 23.772], [5.514, 4.012, 20.097], [4.102, 0.724, 23.72], [1.664, 4.225, 23.778], [0.229, 7.724, 22.245], [9.396, 5.556, 19.494], [2.054, 9.626, 19.858], [0.228, 4.22, 22.252], [7.983, 3.882, 14.838], [9.319, 5.974, 21.761], [9.356, 7.725, 23.714], [4.072, 5.969, 21.76], [2.813, 9.476, 23.342], [4.069, 2.476, 21.766], [5.476, 4.217, 22.252], [9.503, 5.14, 17.574], [6.593, 5.967, 21.961], [8.4, 3.755, 16.838], [2.351, 4.321, 15.838], [7.847, 9.753, 18.282], [7.173, 5.884, 13.914], [5.304, 7.81, 17.532], [5.529, 0.691, 11.569], [3.61, 6.04, 14.068], [1.871, 3.95, 11.985], [0.586, 4.466, 20.106], [1.035, 9.235, 18.166], [0.358, 9.288, 14.406], [5.277, 1.964, 15.735], [10.163, 2.734, 12.948], [9.673, 0.371, 17.388], [3.9, 10.401, 12.441], [2.033, 2.258, 14.063], [2.359, 9.567, 13.785], [6.716, 4.506, 17.619], [3.027, 7.371, 12.685], [0.322, 8.067, 15.972], [1.513, 6.589, 18.017], [4.458, 3.77, 11.608], [4.167, 6.272, 19.029], [7.111, 9.439, 14.032], [2.901, 3.972, 19.056]]}, "structure_after_r2SCAN": {"cell_angstrom": [10.5, 10.5, 29.0], "elements": "O O O O Si O Si O O O O O Si O O Si Si Si O Si Si O O O Si O Si O O Si O O O Si O O O O O Si Si O O Si O O O O O Si Si O O O O O O Si Si O Si O O O Si Si O O Si O O Si O Hf Hf O O O O O O O O O O O O Hf O O Hf Hf O O O Hf Hf O O Hf O Hf Hf O Hf Hf Hf Hf O O Hf O Hf O O O O O O O O O O Hf O O O O Hf Hf Hf Hf O O O O Hf O Hf O O Hf O O La La O O O O O Zr Zr O La Zr O O O Zr O O O O La O", "tags": "0100111100100001010001101111000100100000111011001000101111110001101011012121122222111221122212221112111211211122221211112111212221121222222121111111111111111111111111", "positions_angstrom": [[7.958, 3.794, 7.582], [6.019, 8.348, 9.972], [5.118, 6.359, 5.282], [9.864, 5.05, 6.031], [2.899, 9.69, 9.473], [0.729, 2.808, 9.625], [3.177, 4.57, 10.92], [5.169, 4.008, 14.499], [9.252, 0.925, 7.734], [0.346, 1.408, 5.6], [6.26, 5.672, 11.428], [6.62, 9.999, 7.596], [1.799, 3.466, 8.544], [5.679, 4.941, 7.371], [5.818, 0.955, 5.423], [1.875, 8.263, 17.186], [1.825, 1.175, 6.278], [7.314, 1.382, 11.386], [1.164, 7.209, 6.489], [4.845, 2.131, 5.974], [5.746, 4.946, 5.738], [6.261, 3.729, 9.602], [4.592, 0.819, 14.043], [1.703, 10.051, 6.284], [0.973, 1.329, 10.252], [3.365, 6.165, 11.056], [6.814, 7.18, 10.839], [7.27, 7.83, 12.208], [5.318, 7.782, 7.612], [0.31, 5.913, 7.063], [3.46, 8.271, 5.937], [1.382, 1.504, 11.816], [8.858, 8.914, 8.762], [5.643, 9.071, 8.545], [3.001, 9.094, 10.973], [2.117, 8.838, 8.362], [7.311, 4.863, 5.273], [4.976, 3.59, 5.222], [1.847, 2.175, 7.566], [2.095, 8.552, 6.764], [9.264, 7.432, 9.352], [5.42, 10.548, 16.483], [7.792, 0.852, 9.9], [9.296, 1.217, 6.104], [7.033, 2.994, 11.8], [3.08, 3.977, 9.386], [4.357, 10.012, 8.863], [9.771, 6.56, 8.088], [7.918, 6.658, 9.789], [6.4, 3.652, 8.055], [5.002, 7.804, 6.012], [8.697, 2.614, 5.528], [10.194, 7.516, 10.69], [8.28, 0.032, 5.554], [10.298, 0.26, 10.018], [1.194, 7.481, 12.925], [9.645, 8.806, 13.053], [8.982, 0.059, 9.079], [4.223, 5.191, 15.167], [9.33, 6.158, 12.946], [6.719, 10.214, 5.959], [3.318, 1.574, 5.7], [5.481, 2.404, 7.484], [5.251, 5.812, 16.284], [1.204, 2.966, 12.594], [8.514, 4.124, 6.086], [2.324, 0.68, 9.645], [6.064, 8.851, 5.334], [6.012, 4.075, 11.125], [8.415, 0.974, 12.472], [1.253, 4.799, 7.795], [10.137, 7.388, 12.348], [7.281, 2.955, 21.802], [8.326, 9.338, 19.847], [8.746, 2.953, 23.195], [1.289, 1.115, 20.034], [3.606, 1.8, 16.219], [2.028, 6.455, 21.805], [2.029, 9.96, 21.802], [2.031, 2.958, 21.812], [10.004, 9.968, 21.604], [4.792, 8.209, 23.561], [5.666, 2.744, 17.392], [8.898, 2.43, 18.114], [6.759, 8.282, 19.921], [7.598, 4.701, 23.624], [4.756, 9.97, 21.606], [7.833, 3.322, 19.605], [1.317, 2.701, 17.816], [4.791, 4.707, 23.572], [6.168, 8.204, 22.096], [8.751, 6.452, 23.194], [10.296, 2.654, 15.728], [2.354, 8.208, 23.614], [10.007, 2.956, 21.613], [6.162, 1.206, 22.094], [9.002, 2.173, 14.151], [9.723, 8.017, 19.415], [7.207, 1.434, 14.806], [0.912, 1.208, 22.097], [3.718, 1.546, 19.287], [3.482, 10.381, 15.518], [5.416, 0.968, 18.417], [7.604, 8.203, 23.62], [3.092, 6.359, 19.709], [1.936, 2.821, 15.863], [8.751, 9.957, 23.191], [2.232, 2.932, 19.492], [6.723, 1.338, 19.907], [4.533, 9.691, 18.786], [3.501, 6.455, 23.191], [7.278, 9.955, 21.806], [3.499, 2.957, 23.199], [10.038, 4.707, 23.568], [1.551, 0.474, 15.652], [2.347, 1.205, 23.623], [7.092, 7.874, 15.259], [3.323, 8.516, 16.442], [4.839, 8.74, 12.839], [9.585, 0.228, 14.847], [10.038, 1.205, 23.569], [2.494, 8.198, 20.271], [9.086, 4.766, 19.854], [5.397, 4.763, 18.135], [7.595, 1.206, 23.62], [6.208, 4.459, 19.987], [4.789, 1.208, 23.568], [2.35, 4.709, 23.626], [0.916, 8.208, 22.092], [10.289, 6.122, 19.146], [2.805, 10.096, 19.721], [0.915, 4.705, 22.1], [8.156, 3.938, 14.985], [10.005, 6.458, 21.608], [10.043, 8.209, 23.561], [4.758, 6.453, 21.608], [3.5, 9.96, 23.189], [4.756, 2.96, 21.614], [6.163, 4.702, 22.099], [10.028, 5.577, 17.286], [7.28, 6.451, 21.809], [9.034, 3.993, 16.796], [2.938, 4.559, 15.913], [8.102, 10.038, 18.075], [7.311, 5.983, 13.973], [5.886, 8.214, 17.345], [5.898, 0.619, 11.63], [3.881, 6.277, 14.01], [1.848, 4.172, 11.727], [1.338, 4.918, 19.972], [1.653, 9.62, 18.122], [0.622, 9.432, 14.354], [5.53, 2.224, 15.37], [10.146, 3.151, 12.854], [10.194, 0.606, 17.305], [4.143, 10.428, 12.299], [2.086, 2.774, 13.901], [2.597, 9.597, 13.715], [7.406, 4.575, 17.803], [3.182, 7.465, 12.572], [0.696, 8.363, 16.046], [1.817, 6.919, 18.128], [4.479, 3.787, 11.536], [4.752, 6.639, 18.715], [7.395, 9.619, 13.818], [3.619, 4.346, 19.032]]}, "run_times": ["melt and quench of 2 cells with the learned potential PET-MAD, 64 runs (166 atoms): 2,901 to 5,282 s each on 4 vCPUs (AMD EPYC, Intel Xeon).", "r²SCAN relaxation, 128 runs (166 atoms): 140 to 1,942 s each on 16 vCPUs (AMD EPYC, Intel Xeon).", "HSE06 single point, 4 runs (166 atoms): 425 to 568 s each on 16 vCPUs (AMD EPYC)."]}